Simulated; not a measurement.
{"formula": "SiAs", "space_group": "C2/m", "property": "point defect", "of": {"defect": "Se on As's site", "site": ["As", "4i", 0.0383, 0, 0.322]}, "method": {"name": "HSE06 supercell at one k-point, with the atoms held where r²SCAN+rVV10 left them after a search in PBEsol, and corrected for its size", "program": "VASP 6.6.1, with our DFT code for the band gap and the permittivities, and pydefect 0.10.1 for the correction", "known_error": "Twenty donors' levels were 0.13 eV from measured ones on average, but the eight deeper than 0.1 eV were 0.3 off and the worst 1.2."}, "notes": ["Only the nearest neighbours are listed, so longer bonds may be left out.", "The remaining notes are on the crystal's structure and ground state.", "The gap in r²SCAN+rVV10 is typically 20 to 30% too narrow, by our tests."], "caution": "Some of these results are doubtful; see the notes after them.", "values": {"host_band_gap_eV": 1.52, "stable_charges": [1, -1], "transition_levels": [{"charges": "+1/-1", "above_valence_band_eV": 1.21, "below_conduction_band_eV": 0.31}]}, "structure": {"cell": {"a": 16.235, "b": 3.67, "c": 9.63, "beta": 107.04}, "sites": [["Si", "4i", 0.0665, 0, 0.0901], ["Si", "4i", 0.2629, 0, 0.7063], ["Si", "4i", 0.368, 0, 0.5853], ["As", "4i", 0.0383, 0, 0.322], ["As", "4i", 0.3342, 0, 0.3282], ["As", "4i", 0.3496, 0, 0.9524]], "relaxed_in": "r²SCAN+rVV10", "starting_structure": "a calculated one from the Open Quantum Materials Database"}, "ground_state": {"method": "r²SCAN+rVV10", "program": "our DFT code", "energy_above_hull_meV_per_atom": 0, "magnetic_order": "none"}, "notes_on_the_results": {"notes": ["Charges from +1 to −1 were calculated, in a supercell of 48 atoms whose images lie 9.8 Å apart. There, at one mean-value k-point, away from Γ, VASP relaxed eleven defect structures with PBEsol, and then, with r²SCAN+rVV10, the best at each charge that the defect held. A relaxation stops, often at its first step in the second functional, once it is predicted to gain under 4 meV more in the first or 8 meV in the second, and that gain is counted. One that runs out of steps may have up to 50 meV left. The size correction (after Kumagai and Oba) uses a static permittivity of 7.7 to 11.7 by axis. Of three sites it is on the one that is lowest at a charge of +1, by 0.04 and 0.05 eV in PBEsol. Its other charges were started only there, and on another site its levels may differ.", "VASP then ran HSE06 on three of the defect's structures and on the perfect cell, with the atoms held. Those are the states that were stable in r²SCAN or might become so, and the hybrid hasn't tested any other charge. The valence-band top is the perfect cell's highest level, moved by r²SCAN's step from its k-point to the true top, and the gap of 1.5 eV is HSE06's by our DFT code.", "As the Fermi level rises through the gap, the defect's charge goes from +1 to −1. (+1/−1) lies 1.21 eV above the valence-band top and 0.31 eV below the conduction-band bottom. It takes more than one electron at once (negative U), and there the charge 0 lies 0.15 eV higher.", "Counting from the valence-band top, the study from r²SCAN+rVV10's energies, in the same gap, has (+1/−1) at 1.09 eV.", "At a charge of +1, it has 3 Si at 2.43 Å, where As had 3 Si at 2.39 Å. At a charge of −1, it has 2 Si at 2.31 to 2.33 Å, where As had 3 Si at 2.39 Å (of which 1 Si is now 3.33 Å away), and one Si atom has moved 1.0 Å away from the defect's site."]}, "run_times": {"this_property": ["Our DFT code, r²SCAN single point, 2 runs (12 atoms): 6 s (36 k-points) and 26 s (144 k-points) on 4 vCPUs (Intel Xeon).", "Our DFT code, r²SCAN single point with band energies, 5 runs (12 atoms): from 7 s (36 k-points, bands at 15 k-points) to 22 s (36 k-points, bands at 90 k-points) on 4 vCPUs, summing to 61 s.", "Our DFT code, HSE06 single point with band energies (12 atoms, 60 k-points, bands at 4 k-points): 1.9 min on 16 vCPUs (AMD EPYC).", "Our DFT code, r²SCAN DFPT Γ-point phonons, permittivity and Born charges with their ground state (12 atoms, 96 k-points, further k-points of its own for the field's response): 77 s on 16 vCPUs (AMD EPYC).", "pydefect, finite-size charge corrections, 12 runs: 2 to 3 s each on 4 vCPUs (AMD EPYC), summing to 28 s.", "Its runs, timed or not, include those on the perfect crystal, and the semilocal search for the defect's structures."]}}